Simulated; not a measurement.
{"formula": "Sr3Pt3Sn", "space_group": "Cmcm", "property": "electric field gradients and quadrupole couplings", "method": {"name": "r²SCAN", "program": "dft", "known_error": "These runs use's own PAW data, which differ from the ground state's."}, "notes": ["The gradients are for atoms at rest. Vzz is the tensor's principal value of largest size. A coupling is the size of eQVzz/h, for the isotope's tabulated quadrupole moment Q (Stone, IAEA, INDC(NDS)-0833, 2021). A site's number counts its element's sites in the structure's order.", "Spin–orbit coupling is left out, which can move the gradients at and beside Pt and Sn. In our tests it moved some heavy elements' by next to nothing, and Bi's in Bi₂Se₃ by over half."], "caution": "Some of these results are doubtful; see the notes after them.", "structure": {"cell": {"a": 4.482, "b": 11.138, "c": 14.557}, "sites": [["Sr", "4c", 0, -0.001, 0.25], ["Sr", "8f", 0, 0.2834, 0.1051], ["Pt", "4c", 0, 0.6923, 0.25], ["Pt", "8f", 0, 0.4233, 0.5889], ["Sn", "4a", 0, 0, 0]], "relaxed_in": "r²SCAN", "starting_structure": "a calculated one from the Alexandria database"}, "values": {"sites": {"Sr1": {"Vzz_1e21_V_per_m2": 1.95, "asymmetry": 0.4, "isotope": "87Sr", "quadrupole_coupling_size_MHz": 14.4, "highest_NQR_line_MHz": 2.37}, "Sr2": {"Vzz_1e21_V_per_m2": 7.51, "asymmetry": 0.52, "isotope": "87Sr", "quadrupole_coupling_size_MHz": 55.4, "highest_NQR_line_MHz": 9.03}, "Pt1": {"Vzz_1e21_V_per_m2": -34.6, "asymmetry": 0.54, "Vzz_axis": "along c"}, "Pt2": {"Vzz_1e21_V_per_m2": 19.7, "asymmetry": 0.66, "Vzz_axis": "at 86° to its shortest bond (to Pt)"}, "Sn": {"Vzz_1e21_V_per_m2": 2.92, "asymmetry": 0.18}}}, "ground_state": {"method": "r²SCAN", "program": "dft", "energy_above_hull_meV_per_atom": 54, "magnetic_order": "none"}, "notes_on_the_results": {"notes": ["By Löwdin's projections in the DFT code, Pt1's d orbitals hold 9.13 electrons, and dxy + dx²−y² − (dxz + dyz)/2 − dz² is +0.12, with z along the axis of Vzz; Pt2's d orbitals hold 9.12 electrons, and dxy + dx²−y² − (dxz + dyz)/2 − dz² is −0.12, with z along the axis of Vzz. These counts move charge from anions to cations, so they compare only between sites with like neighbours, and to about 0.03 electron. A positive imbalance makes Vzz more positive, but uneven p orbitals, which aren't counted, often outweigh it.", "The gradient at Pt1 and Pt2 is what is left of large parts that cancel.", "At Sr1, Sr2 and Sn, a coarser mesh of k-points may change the gradient by up to a quarter, or by 0.04 × 10²¹ V/m² where it is small.", "We haven't compared a gradient at Pt1 and Pt2 with measurement, so the known error doesn't cover it."]}, "run_times": {"this_property": ["r²SCAN single point with electric field gradients (14 atoms, 480 k-points): 1.7 min on 4 vCPUs (Intel Xeon).", "r²SCAN single point with electric field gradients on a coarser k-mesh as a check (14 atoms, 288 k-points): 95 s on 4 vCPUs (Intel Xeon).", "r²SCAN single point (14 atoms, 288 k-points): 28 s on 16 vCPUs (AMD EPYC).", "Together these used 20 vCPU-minutes."]}}